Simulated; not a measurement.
{"material": "HfO2 with Ce on 25% of the cation sites, stress-free", "wanted": "its permittivity, stiffness and piezoelectric constants", "series": ["HfO2 with 8 X on cation sites, in a cell of 32 formula units, stress-free: the element X changes", "HfO2 with n Ce on cation sites, in a cell of 32 formula units, stress-free: the number n changes", "Fluorite oxides with 8 Ce on cation sites, in a cell of 32 formula units, stress-free: the host changes"], "method": "Plane-wave PAW DFT in our DFT code, at 0 K, in a neutral periodic cell of 32 formula units, Hf24Ce8O64, with a smooth cutoff centred at 570 eV (510 in HSE06). Structures were searched with the learned potential PET-MAD, and relaxed on the forces of r²SCAN+rVV10. The cations are in one fixed quasi-random arrangement. The search for the tetragonal phase leans against forms in which Hf and Zr lose their eighth bond, so such a form can lie lower. The cell's edges are relaxed and its angles held, but for the monoclinic one. Values in r²SCAN, PBEsol, LDA and HSE06 are each relaxed again in that functional, on its own lattice. Gaps are between the last filled and the first empty level on four k-points that include Γ, after a search for lower electronic states. Optical permittivities and Born charges are by perturbation theory, on k-points that our DFT code refines. The ions' harmonic response, the stiffness and the Berry phases are by finite differences on the k-point (¼, ¼, ¼), and in HSE06 on those four points.", "definitions": "Permittivities are relative and at fixed strain, stiffnesses are at fixed field, and piezoelectric constants are the proper ones. All are those of one domain, with no part from moving walls, hopping defects or a change of phase. Axes 1, 2 and 3 are x, y and z, which lie along or near each cell's a, b and c. In the polar phase a is the long axis, and c points along the polarisation as counted from the fluorite structure. The tetragonal phase has a cell like the fluorite's, and its fourfold axis is that of its largest shift, which is usually a. d33f is along c, with the plane across it clamped. A mean is a third of the trace. The effective polar frequency is that at which one vibration with all the Born charges' strength would give the ions' part of the permittivity. The shifts are means along axis 3, for a field or a strain along it, and linearity is tested only there. Coordinations are Hoppe's effective ones.", "known_errors": ["Mean errors of r²SCAN+rVV10 against measurements at room temperature, with marks that were set beforehand: monoclinic and polar fluorites' static permittivity, 17% on 4 values (mark 25%); bulk yttria-stabilised zirconia's static permittivity, 21% on 4 values (mark 20%) and 44% on 1 change with doping, which misses; doped tetragonal and cubic films' static permittivity, 41% on 6 values (mark 25%), which misses; yttria-stabilised zirconia's optical permittivity, 9% on 1 value (mark 10%).", "For HfO2 and its alloys alone, the sizes were off by these amounts: static permittivity −31 to +145% (8 values).", "For ZrO2 and its alloys alone, the sizes were off by these amounts: static permittivity −11 to +27% (6 values); optical permittivity +9% (1 value).", "Laboratories differ by up to about half on these permittivities. Stiffnesses, piezoelectric constants, strained films and uncompensated vacancies weren't checked against measurements.", "Against denser k-meshes, in one or two doped cells, the semilocal permittivities, stiffnesses and e33 moved by 0.2% at most, and the shears' e by under 2%, but the one k-point splits tetragonal HfO2's two equal principal values by up to 6%.", "In 16 polar cells VASP, along our DFT code's patterns of shifts, differed on average by 2.9% in the ions' part of ε33, 3.7% in e33 and 0.6% in C33.", "In 3 doped hafnias, the standard deviation between two or three quasi-random arrangements was 0 to 2% in the monoclinic phase's mean static permittivity, 1 to 5% in the polar one's, 18 to 39% in the tetragonal one's and 7 to 43% in e33.", "In 5 doped zirconias, the standard deviation between two or three quasi-random arrangements was 0 to 1% in the monoclinic phase's mean static permittivity, 1 to 10% in the polar one's, 2 to 7% in the tetragonal one's and 3 to 32% in e33."], "doubts": ["Some of these results are doubtful; see the notes after them."], "phases": {"polar orthorhombic (Pca2₁)": {"mean_static_permittivity": {"r²SCAN+rVV10": 27.0, "r²SCAN": 27.6, "PBEsol": 28.6, "LDA": 27.4, "HSE06": 26.8}, "static_permittivity_11_22_33": {"r²SCAN+rVV10": [22.9, 27.2, 30.8], "r²SCAN": [23.5, 28.3, 31.1], "PBEsol": [24.4, 29.3, 32.1], "LDA": [23.3, 27.9, 31.2], "HSE06": [22.2, 27.1, 31.0]}, "mean_optical_permittivity": {"r²SCAN+rVV10": 5.3, "r²SCAN": 5.28, "PBEsol": 5.83, "LDA": 5.85, "HSE06": 4.71}, "e33_C_per_m2": {"r²SCAN+rVV10": -1.46, "r²SCAN": -1.23, "PBEsol": -1.08, "LDA": -1.06, "HSE06": -1.16}, "e31_C_per_m2": {"r²SCAN+rVV10": -0.94, "r²SCAN": -1.28, "PBEsol": -0.67, "LDA": -0.2, "HSE06": -1.3}, "e32_C_per_m2": {"r²SCAN+rVV10": -1.19, "r²SCAN": -1.18, "PBEsol": -0.93, "LDA": -0.71, "HSE06": -1.19}, "e15_C_per_m2": {"r²SCAN+rVV10": -0.08, "r²SCAN": -0.15, "PBEsol": -0.04, "LDA": 0.07, "HSE06": -0.2}, "e24_C_per_m2": {"r²SCAN+rVV10": 0.67, "r²SCAN": 0.64, "PBEsol": 0.71, "LDA": 0.78, "HSE06": 0.58}, "d33_pm_per_V": {"r²SCAN+rVV10": -2.9, "r²SCAN": -1.9, "PBEsol": -2.2, "LDA": -2.6, "HSE06": -1.6}, "d31_pm_per_V": {"r²SCAN+rVV10": -0.9, "r²SCAN": -2.6, "PBEsol": -0.5, "LDA": 1.1, "HSE06": -2.9}, "d32_pm_per_V": {"r²SCAN+rVV10": -1.6, "r²SCAN": -1.4, "PBEsol": -1.4, "LDA": -1.1, "HSE06": -1.4}, "d15_pm_per_V": {"r²SCAN+rVV10": -1.1, "r²SCAN": -2.1, "PBEsol": -0.6, "LDA": 0.9, "HSE06": -2.9}, "d24_pm_per_V": {"r²SCAN+rVV10": 8.2, "r²SCAN": 8.1, "PBEsol": 9.5, "LDA": 10.0, "HSE06": 7.1}, "d33f_pm_per_V": {"r²SCAN+rVV10": -3.85, "r²SCAN": -3.26, "PBEsol": -2.9, "LDA": -2.69, "HSE06": -2.92}, "C11_C22_C33_GPa": {"r²SCAN+rVV10": [345, 391, 382], "r²SCAN": [323, 386, 381], "PBEsol": [330, 379, 376], "LDA": [362, 403, 400], "HSE06": [317, 402, 398]}, "C23_C13_C12_GPa": {"r²SCAN+rVV10": [147, 127, 151], "r²SCAN": [143, 116, 140], "PBEsol": [146, 126, 145], "LDA": [160, 145, 161], "HSE06": [145, 110, 137]}, "C44_C55_C66_GPa": {"r²SCAN+rVV10": [81, 75, 105], "r²SCAN": [80, 70, 101], "PBEsol": [75, 69, 98], "LDA": [79, 76, 105], "HSE06": [82, 67, 101]}, "Hill_bulk_and_shear_moduli_GPa": {"r²SCAN+rVV10": [218, 97], "r²SCAN": [209, 94], "PBEsol": [213, 91], "LDA": [232, 97], "HSE06": [209, 96]}, "gap_eV": {"r²SCAN+rVV10": 2.22, "r²SCAN": 2.18, "PBEsol": 1.94, "LDA": 2.0, "HSE06": 3.88}, "lattice_constants_A": {"r²SCAN+rVV10": [5.305, 5.138, 5.162], "r²SCAN": [5.324, 5.149, 5.176], "PBEsol": [5.294, 5.134, 5.158], "LDA": [5.243, 5.097, 5.118], "HSE06": [5.318, 5.142, 5.167]}, "what_explains_them_in_r²SCAN+rVV10": {"volume_per_cation_site_A3": 35.17, "density_g_per_cm3": 9.484, "by_element": {"Ce": {"coordination": 6.8, "bond_A": 2.274, "bader_charge_e": 2.41, "mean_born_charge_e": 5.52, "shift_against_O_pm_per_MV_per_cm": 1.46, "shift_against_O_pm_per_percent_of_strain": -1.52}, "Hf": {"coordination": 6.7, "bond_A": 2.14, "bader_charge_e": 2.73, "mean_born_charge_e": 5.33, "shift_against_O_pm_per_MV_per_cm": 1.02, "shift_against_O_pm_per_percent_of_strain": -0.95}, "O": {"coordination": 3.3, "bond_A": 2.164, "bader_charge_e": -1.32, "mean_born_charge_e": -2.69}}, "largest_shear_stress_that_the_held_shape_leaves_GPa": 0.7, "anions'_mean_polar_shift_A": 0.238, "effective_polar_frequency_per_cm": 272, "ions'_part_of_the_permittivity_33": {"linear": 25.6, "between fields of ±1 MV/cm": 25.7}, "with_the_ions_clamped": {"e33_C_per_m2": 0.58, "C33_GPa": 421}, "ions'_part_of_e33_C_per_m2": {"linear": -2.04, "between strains of ±0.5%": -2.05}}}, "tetragonal (P4₂/nmc)": {"mean_static_permittivity": {"r²SCAN+rVV10": 62.8, "r²SCAN": 40.9, "PBEsol": 66.2, "LDA": 48.4, "HSE06": 44.5}, "static_permittivity's_principal_values": {"r²SCAN+rVV10": [23.2, 75.4, 89.8], "r²SCAN": [23.3, 38.5, 60.9], "PBEsol": [26.6, 69.1, 103.0], "LDA": [25.5, 50.6, 69.1], "HSE06": [22.3, 39.1, 72.0]}, "mean_optical_permittivity": {"r²SCAN+rVV10": 5.33, "r²SCAN": 5.3, "PBEsol": 5.89, "LDA": 5.94, "HSE06": 4.72}, "gap_eV": {"r²SCAN+rVV10": 2.29, "r²SCAN": 2.23, "PBEsol": 2.03, "LDA": 2.19, "HSE06": 3.88}, "lattice_constants_A": {"r²SCAN+rVV10": [5.271, 5.154, 5.155], "r²SCAN": [5.309, 5.182, 5.164], "PBEsol": [5.251, 5.143, 5.151], "LDA": [5.168, 5.097, 5.104], "HSE06": [5.3, 5.172, 5.154]}, "share_of_Hf_and_Zr_with_eight_bonds_of_those_that_vacancies_allow": {"r²SCAN+rVV10": 0.5, "r²SCAN": 0.33, "PBEsol": 0.62, "LDA": 1.0, "HSE06": 0.33}, "no_value": {"r²SCAN+rVV10": "It's unstable against some strain, so nothing that rests on its stiffness is given."}, "what_explains_them_in_r²SCAN+rVV10": {"volume_per_cation_site_A3": 35.01, "density_g_per_cm3": 9.528, "by_element": {"Ce": {"coordination": 7.6, "bond_A": 2.311, "bader_charge_e": 2.42, "mean_born_charge_e": 5.43, "shift_against_O_pm_per_MV_per_cm": 2.66}, "Hf": {"coordination": 6.4, "bond_A": 2.134, "bader_charge_e": 2.73, "mean_born_charge_e": 5.37, "shift_against_O_pm_per_MV_per_cm": 4.72}, "O": {"coordination": 3.3, "bond_A": 2.172, "bader_charge_e": -1.33, "mean_born_charge_e": -2.69}}, "largest_shear_stress_that_the_held_shape_leaves_GPa": 0.8, "anions'_mean_tetragonal_shift_along_a_b_c_A": [0.25, 0.03, 0.04], "effective_polar_frequency_per_cm": 166, "ions'_part_of_the_permittivity_33": {"linear": 73.0, "between fields of ±1 MV/cm": 98.5}}}, "monoclinic (P2₁/c)": {"not_found": "It distorted past our own limits for counting it as that phase. It ended 0.26 Å rms from the pure monoclinic phase, with 4 atoms over 0.7 Å from its sites, and 37% of the way to the tetragonal phase."}}, "changes": {"from": "HfO2, stress-free", "the polar phase's mean static permittivity": {"r²SCAN+rVV10": 6.1, "r²SCAN": 6.0, "PBEsol": 6.3, "LDA": 6.3, "HSE06": 6.0, "methods_agree_on_the_sign": "yes"}, "the polar phase's e33, in C/m²": {"r²SCAN+rVV10": -0.06, "r²SCAN": 0.04, "PBEsol": 0.26, "LDA": 0.41, "HSE06": 0.14, "methods_agree_on_the_sign": "no"}, "the polar phase's d33 with its plane clamped, in pm/V": {"r²SCAN+rVV10": -0.43, "r²SCAN": -0.16, "PBEsol": 0.52, "LDA": 0.95, "HSE06": 0.19, "methods_agree_on_the_sign": "no"}, "the tetragonal phase's mean static permittivity": {"r²SCAN+rVV10": -16.8, "r²SCAN": -81.2, "PBEsol": -19.2, "LDA": -7.8, "HSE06": -36.8, "methods_agree_on_the_sign": "yes"}}, "r²SCAN+rVV10_structure_of_the_polar_phase": {"cell_A": [[10.61, 0.0, 0.0], [0.0, 10.276, 0.0], [0.0, 0.0, 10.323]], "fractional_positions": {"Ce": "0.9838 0.9974 0.9976; 0.7622 0.5003 0.7434; 0.5133 0.7573 0.7531; 0.4941 0.4943 0.4903; 0.5094 0.2455 0.2430; 0.2575 0.4994 0.7440; 0.2527 0.5040 0.2388; 0.2439 0.2495 0.9923", "Hf": "0.9829 0.9927 0.5032; 0.0157 0.7587 0.7525; 0.0156 0.7578 0.2545; 0.9821 0.4881 0.0046; 0.9884 0.4893 0.4968; 0.0105 0.2587 0.7445; 0.0136 0.2553 0.2547; 0.7626 0.9923 0.7495; 0.7691 0.9886 0.2542; 0.7371 0.7602 0.0106; 0.7401 0.7609 0.4993; 0.7701 0.4884 0.2504; 0.7341 0.2596 0.9948; 0.7362 0.2505 0.4980; 0.4847 0.9877 0.0030; 0.4849 0.9910 0.5045; 0.5194 0.7624 0.2512; 0.4935 0.4951 0.0012; 0.5141 0.2557 0.7499; 0.2639 0.9926 0.7494; 0.2655 0.9852 0.2606; 0.2348 0.7622 0.0048; 0.2306 0.7662 0.5070; 0.2339 0.2533 0.4980", "O": "0.8619 0.8539 0.8727; 0.8862 0.8553 0.6257; 0.8685 0.8543 0.3762; 0.8804 0.8491 0.1318; 0.9404 0.5969 0.8336; 0.8397 0.6004 0.5623; 0.9353 0.5875 0.3199; 0.8233 0.5922 0.0770; 0.8695 0.3515 0.8774; 0.8867 0.3545 0.6175; 0.8665 0.3535 0.3746; 0.8834 0.3543 0.1271; 0.9209 0.0952 0.8103; 0.8160 0.0868 0.5699; 0.9321 0.0884 0.3254; 0.8125 0.0970 0.0833; 0.6217 0.9040 0.8835; 0.6374 0.8942 0.6229; 0.6167 0.8871 0.3804; 0.6346 0.8961 0.1318; 0.6843 0.6605 0.8475; 0.6059 0.6440 0.5947; 0.6799 0.6506 0.3327; 0.5741 0.6608 0.0807; 0.6122 0.3854 0.8764; 0.6361 0.3742 0.6231; 0.6298 0.3861 0.3692; 0.6417 0.3958 0.1184; 0.6796 0.1578 0.8170; 0.5660 0.1520 0.5740; 0.6830 0.1442 0.3317; 0.5727 0.1556 0.0567; 0.3597 0.8685 0.8852; 0.3791 0.8693 0.6271; 0.3641 0.8500 0.3804; 0.3875 0.8538 0.1301; 0.4423 0.5835 0.8279; 0.3409 0.6187 0.5783; 0.4300 0.6000 0.3112; 0.3268 0.5987 0.0534; 0.3754 0.3562 0.8710; 0.3799 0.3499 0.6230; 0.3611 0.3543 0.3751; 0.3890 0.3704 0.1186; 0.4198 0.0985 0.8344; 0.3161 0.0931 0.5781; 0.4283 0.0771 0.3365; 0.3344 0.0903 0.0991; 0.1177 0.8897 0.8740; 0.1308 0.8934 0.6290; 0.1138 0.8959 0.3814; 0.1406 0.8839 0.1360; 0.1826 0.6705 0.8333; 0.0844 0.6449 0.5919; 0.1706 0.6644 0.3458; 0.0796 0.6481 0.0896; 0.1069 0.3883 0.8720; 0.1288 0.3831 0.6169; 0.1096 0.3833 0.3759; 0.1213 0.3895 0.1216; 0.1644 0.1469 0.8178; 0.0658 0.1543 0.5708; 0.1833 0.1536 0.3261; 0.0737 0.1546 0.0898"}}, "notes_on_the_results": {"doubts": ["In r²SCAN+rVV10, r²SCAN, PBEsol and HSE06 the tetragonal cell has distorted with the cell's own period, and only 33 to 62% of the Hf and Zr that could have eight bonds keep them. That can halve its permittivity. The other methods are in a less distorted form.", "In r²SCAN+rVV10 the tetragonal cell would deform if it were wholly free, so its permittivity is only that of a held cell. The other methods weren't tested for that.", "The tetragonal phase's ions don't respond linearly to fields of ±1 MV/cm in r²SCAN+rVV10, so its linear values may hold only for much smaller ones.", "The methods disagree widely on the tetragonal phase's mean static permittivity: from 40.9 to 66.2."]}, "run_times": ["one phase's search with PET-MAD, and its r²SCAN+rVV10 relaxations in our DFT code, 6 runs (96 atoms): 258 to 466 s each on 8 vCPUs (AMD EPYC).", "r²SCAN+rVV10 relaxations and responses to fields and strains, for 2 phases, in our DFT code (96 atoms): 3,972 s on 16 vCPUs (AMD EPYC).", "the phases relaxed again in r²SCAN, in our DFT code, with steps from PET-MAD (96 atoms): 220 s on 8 vCPUs (AMD EPYC).", "r²SCAN relaxations and responses to fields and strains, for 2 phases, in our DFT code (96 atoms): 1,523 s on 16 vCPUs (AMD EPYC).", "the phases relaxed again in PBEsol, in our DFT code, with steps from PET-MAD (96 atoms): 168 s on 8 vCPUs (AMD EPYC).", "PBEsol relaxations and responses to fields and strains, for 2 phases, in our DFT code (96 atoms): 1,564 s on 16 vCPUs (AMD EPYC).", "the phases relaxed again in LDA, in our DFT code, with steps from PET-MAD (96 atoms): 181 s on 8 vCPUs (AMD EPYC).", "LDA relaxations and responses to fields and strains, for 2 phases, in our DFT code (96 atoms): 1,455 s on 16 vCPUs (AMD EPYC).", "HSE06 relaxations and responses to fields and strains, for 2 phases, in our DFT code (96 atoms): 433 s on one H200."]}